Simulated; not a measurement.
{"material": "amorphous SiO₂/largely crystalline HfO₂ with an oxide layer of 50% Mg and 50% Th", "family": "dipole layers between amorphous silica and largely crystalline hafnia", "design": {"dopant": "Th", "codopant": "Mg", "share": 50}, "added_cations_1e14_per_cm2": {"Mg": 3.63, "Th": 3.63}, "method": "Learned potentials made this structure. NEP89 quenched the two films, and PET-MAD relaxed them, and then, with every mass set to 25 u, melted the middle of the stack at 5000 K, held it at 3200 K for 4.5 ps, cooled it to 1400 K in 9 ps and then to 100 K, and relaxed it. r²SCAN at 500 eV (PAW, Γ point, dipole correction) then relaxed it for up to 12 steps, towards 0.12 eV/Å. Atoms tagged 0 stayed where the potentials put them, and those tagged 2 moved as one body. The undoped stacks' and crystalline oxides' values were calculated beforehand in the DFT code, with the same PAW files. A threshold shift is the vacuum step of a blank, which is the same stack with a layer of HfO₂, less this stack's.", "check_against_measurements": "This method missed its check: for six elements, differences between mean shifts were 0.32 V off, where 0.25 was allowed and predicting no change gives 0.44. That supports a large change's direction, and not its size. The other quantities are unchecked. No measured shift was compared for Th.", "limits": "There is no silicon channel, gate metal or fixed charge, and the layer was put at the interface by hand. The potentials have no explicit long-range electrostatics. PET-MAD's energies favour large dipoles more than r²SCAN's do, so it probably exaggerates differences between layers. The slab's free faces can set its gap. The melt's height is fixed by an assumed volume for each oxide, which the added thickness mostly repeats.", "note": "This is one small glass. Its step scatters from glass to glass by 0.6 to 1.2 V, depending on the layer, so only the mean of many is a prediction. A state's shares are as the DFT code divides it among the atoms, and another division would give other shares.", "zero_of_the_shifts": "The blank only adds HfO₂ to HfO₂, which should shift nothing, yet its vacuum step lies 0.26 ± 0.05 V from that of the stack with no layer, for an unknown cause. So the zero of these shifts is unsure by about that much, and those from the blank were mostly more negative than the measured ones.", "threshold_shift_of_all_cells_V": {"mean": -0.279, "standard_error": 0.066, "cells": 128, "mean_from_the_stack_with_no_layer": -0.014}, "r2SCAN": {"vacuum_step_hafnia_less_silica_eV": -1.938, "slab_gap_eV": 4.052, "highest_filled_state_shares": {"Si": 0.03, "O": 0.93, "Hf": 0.01, "Mg": 0.01, "Th": 0.03}, "lowest_empty_state_shares": {"Si": 0.0, "O": 0.4, "Hf": 0.6, "Mg": 0.0, "Th": 0.0}, "threshold_shift_V": -0.037, "largest_force_left_eV_per_angstrom": 0.123, "dopants": {"Mg": {"effective_coordination_number": 4.34, "oxygen_bond_angstrom": 2.062, "share_of_its_oxygens_on_Si": 0.82, "share_of_its_oxygens_on_Hf": 0.12}, "Th": {"effective_coordination_number": 5.51, "oxygen_bond_angstrom": 2.349, "share_of_its_oxygens_on_Si": 0.65, "share_of_its_oxygens_on_Hf": 0.39}}, "Si_O_Si_bridges": 37, "oxygens_on_one_Si": 22, "O_O_bonds": 0}, "structure_from_the_learned_potentials": {"cell_angstrom": [10.5, 10.5, 29.0], "elements": "Si Si O O O Si O Si Si O O Si O O Si O O O O O O Si O O Si Si Si Si O O O Si O O O O Si O Si O O O O O Si O O O Si O O Si O Si O O Si O O O Si O Si O O O O O Si O Si O O O O Hf O Hf O Hf O O Hf O Hf Hf O O Hf O O O Hf O Hf O Hf O O O Hf O Hf O Hf Hf O Hf O O O O O O O O O O O O Hf O O O O Hf Hf O O Hf O O O Hf Hf Hf O Hf O O Hf O O O Mg O Th Th O O Th Mg Mg Th O Mg O O O O O O O O", "tags": "01101100010001111011011010111101100111011111110010010011101000001100010021211111222212222112121221111122111221211121212122121212122221222111221111111111111111111111", "positions_angstrom": [[5.265, 9.789, 6.297], [7.429, 5.878, 9.313], [0.009, 7.187, 12.068], [4.364, 3.748, 6.702], [8.497, 5.4, 10.455], [1.06, 5.958, 12.334], [2.082, 4.79, 7.352], [4.171, 7.804, 8.31], [0.012, 1.104, 7.024], [2.659, 9.293, 11.841], [4.382, 6.175, 8.03], [0.307, 8.926, 6.032], [2.952, 1.602, 7.507], [9.667, 1.633, 13.296], [9.525, 8.303, 11.376], [2.675, 6.088, 11.763], [5.345, 9.406, 11.025], [5.263, 8.869, 7.674], [6.421, 2.9, 10.976], [10.334, 9.66, 11.695], [6.665, 4.502, 8.823], [3.726, 9.557, 10.56], [1.784, 2.916, 9.269], [0.81, 10.486, 6.136], [9.895, 0.306, 14.198], [8.231, 9.89, 6.269], [8.036, 6.851, 16.465], [6.359, 8.063, 11.31], [4.053, 9.125, 14.228], [0.953, 10.247, 13.851], [0.596, 0.721, 8.522], [3.589, 4.59, 11.725], [8.561, 9.883, 14.148], [3.448, 6.298, 5.661], [4.139, 8.991, 5.371], [5.669, 7.24, 12.501], [1.289, 10.239, 12.188], [4.296, 4.3, 10.281], [2.056, 1.378, 8.84], [3.816, 1.177, 14.968], [9.521, 8.13, 9.79], [7.782, 5.75, 17.685], [6.49, 7.073, 9.97], [4.716, 4.6, 12.877], [9.715, 4.321, 10.355], [5.754, 0.68, 13.231], [1.498, 8.148, 5.241], [10.365, 4.466, 8.829], [7.314, 3.253, 15.488], [6.758, 9.815, 5.611], [2.825, 8.132, 7.452], [5.661, 3.536, 9.723], [8.307, 6.558, 8.122], [2.994, 7.885, 5.844], [3.69, 8.116, 9.801], [1.51, 1.145, 11.568], [4.866, 0.061, 14.43], [8.932, 0.849, 6.661], [7.921, 8.434, 11.733], [9.318, 9.075, 5.343], [3.603, 5.219, 6.922], [0.397, 2.699, 6.913], [4.455, 2.186, 7.308], [5.073, 0.924, 6.471], [2.51, 3.588, 12.402], [9.335, 2.894, 10.971], [5.297, 2.321, 8.707], [10.45, 8.149, 7.451], [1.056, 3.74, 8.022], [3.118, 0.292, 9.669], [9.045, 8.014, 8.28], [8.076, 9.159, 7.702], [2.156, 5.859, 23.699], [3.509, 2.683, 17.455], [9.151, 5.859, 23.696], [7.822, 10.33, 16.038], [8.9, 7.289, 19.643], [3.979, 6.349, 19.648], [0.659, 10.169, 18.042], [7.33, 1.345, 19.718], [9.145, 3.05, 23.755], [2.15, 0.609, 23.705], [0.402, 1.901, 23.333], [0.406, 0.647, 21.749], [9.322, 3.597, 18.136], [9.158, 9.738, 22.236], [9.156, 0.61, 23.707], [0.402, 3.373, 21.947], [3.904, 7.149, 23.331], [2.046, 4.899, 16.398], [4.044, 5.177, 18.058], [5.653, 8.299, 23.758], [7.497, 8.834, 19.23], [5.649, 0.608, 23.692], [2.168, 8.787, 18.256], [7.411, 0.642, 21.749], [2.154, 4.486, 22.228], [9.178, 4.709, 20.124], [2.258, 4.823, 20.036], [0.218, 5.108, 18.166], [5.279, 3.562, 18.12], [5.354, 1.991, 19.455], [9.149, 4.484, 22.229], [7.389, 5.895, 21.749], [0.127, 6.281, 19.762], [3.721, 0.798, 19.573], [4.06, 7.901, 18.359], [5.646, 4.489, 22.232], [2.156, 3.051, 23.756], [7.53, 0.28, 18.051], [2.154, 8.301, 23.757], [9.517, 6.843, 15.939], [2.186, 9.934, 20.15], [9.266, 2.043, 19.582], [7.408, 8.619, 21.946], [2.176, 2.008, 19.724], [5.649, 5.857, 23.71], [8.96, 9.987, 20.127], [3.891, 0.64, 21.744], [0.586, 2.484, 17.834], [5.654, 9.73, 22.228], [5.646, 3.049, 23.756], [1.863, 7.254, 19.527], [3.904, 8.616, 21.938], [7.686, 8.384, 17.171], [3.898, 1.9, 23.325], [2.066, 3.953, 18.174], [3.9, 3.363, 21.931], [5.956, 10.006, 20.069], [7.403, 7.148, 23.333], [0.406, 8.619, 21.936], [0.408, 5.896, 21.744], [7.396, 3.369, 21.937], [0.447, 0.909, 19.569], [0.406, 7.153, 23.327], [2.155, 9.737, 22.23], [3.908, 5.892, 21.747], [7.362, 5.643, 19.624], [7.342, 1.638, 15.251], [1.29, 5.732, 13.901], [7.399, 1.903, 23.327], [9.158, 8.299, 23.759], [5.528, 4.767, 20.047], [8.665, 3.571, 16.299], [6.071, 5.711, 13.799], [0.375, 4.744, 11.474], [3.142, 3.972, 14.685], [1.82, 0.908, 16.146], [9.935, 0.525, 15.821], [7.306, 3.35, 18.746], [7.471, 1.966, 12.602], [3.762, 7.561, 12.992], [0.625, 2.701, 12.176], [4.642, 7.817, 16.114], [2.124, 8.01, 16.427], [0.894, 6.439, 15.743], [6.166, 7.259, 19.61], [7.238, 3.87, 13.966], [5.916, 3.677, 16.232], [3.389, 10.406, 17.806], [4.106, 6.339, 14.667], [5.868, 9.92, 15.638], [6.752, 6.697, 15.45], [1.491, 2.58, 14.9]]}, "structure_after_r2SCAN": {"cell_angstrom": [10.5, 10.5, 29.0], "elements": "Si Si O O O Si O Si Si O O Si O O Si O O O O O O Si O O Si Si Si Si O O O Si O O O O Si O Si O O O O O Si O O O Si O O Si O Si O O Si O O O Si O Si O O O O O Si O Si O O O O Hf O Hf O Hf O O Hf O Hf Hf O O Hf O O O Hf O Hf O Hf O O O Hf O Hf O Hf Hf O Hf O O O O O O O O O O O O Hf O O O O Hf Hf O O Hf O O O Hf Hf Hf O Hf O O Hf O O O Mg O Th Th O O Th Mg Mg Th O Mg O O O O O O O O", "tags": "01101100010001111011011010111101100111011111110010010011101000001100010021211111222212222112121221111122111221211121212122121212122221222111221111111111111111111111", "positions_angstrom": [[5.265, 9.789, 6.297], [7.426, 5.888, 9.312], [0.045, 7.31, 12.065], [4.364, 3.748, 6.702], [8.498, 5.442, 10.462], [1.126, 6.102, 12.296], [2.082, 4.79, 7.352], [4.171, 7.804, 8.31], [0.012, 1.104, 7.024], [2.743, 9.379, 11.814], [4.382, 6.175, 8.03], [0.307, 8.926, 6.032], [2.952, 1.602, 7.507], [9.874, 1.898, 13.255], [9.582, 8.409, 11.332], [2.694, 6.212, 11.639], [5.413, 9.52, 10.893], [5.263, 8.869, 7.674], [6.404, 2.962, 10.981], [10.422, 9.769, 11.572], [6.665, 4.502, 8.823], [3.789, 9.606, 10.499], [1.791, 2.922, 9.263], [0.81, 10.486, 6.136], [9.981, 0.521, 14.07], [8.231, 9.89, 6.269], [8.316, 7.306, 16.329], [6.425, 8.2, 11.238], [4.144, 9.396, 14.235], [1.007, 10.377, 13.743], [0.596, 0.721, 8.522], [3.639, 4.762, 11.637], [8.554, 10.272, 13.967], [3.448, 6.298, 5.661], [4.139, 8.991, 5.371], [5.729, 7.478, 12.477], [1.369, 10.34, 12.088], [4.3, 4.362, 10.206], [2.056, 1.378, 8.84], [3.954, 1.49, 14.905], [9.564, 8.131, 9.77], [8.164, 6.221, 17.59], [6.521, 7.116, 9.968], [4.781, 4.89, 12.771], [9.74, 4.397, 10.356], [5.864, 0.862, 13.171], [1.498, 8.148, 5.241], [10.365, 4.466, 8.829], [7.485, 3.653, 15.364], [6.758, 9.815, 5.611], [2.825, 8.132, 7.452], [5.653, 3.551, 9.706], [8.307, 6.558, 8.122], [2.994, 7.885, 5.844], [3.718, 8.137, 9.803], [1.614, 1.25, 11.481], [4.974, 0.32, 14.393], [8.932, 0.849, 6.661], [7.98, 8.586, 11.665], [9.318, 9.075, 5.343], [3.603, 5.219, 6.922], [0.397, 2.699, 6.913], [4.455, 2.186, 7.308], [5.073, 0.924, 6.471], [2.612, 3.742, 12.369], [9.381, 2.963, 10.947], [5.297, 2.321, 8.707], [10.45, 8.149, 7.451], [1.056, 3.74, 8.022], [3.136, 0.3, 9.618], [9.045, 8.014, 8.28], [8.076, 9.159, 7.702], [2.474, 6.529, 23.587], [3.872, 3.243, 17.76], [9.47, 6.529, 23.584], [7.92, 10.723, 15.944], [9.244, 7.901, 19.507], [4.294, 6.972, 19.525], [0.865, 10.64, 17.958], [7.575, 1.914, 19.604], [9.463, 3.72, 23.643], [2.469, 1.279, 23.593], [0.721, 2.571, 23.221], [0.725, 1.317, 21.637], [9.523, 4.175, 17.979], [9.476, 10.408, 22.124], [9.475, 1.28, 23.595], [0.72, 4.044, 21.835], [4.222, 7.819, 23.219], [2.406, 5.248, 16.39], [4.666, 6.033, 17.806], [5.971, 8.969, 23.646], [7.833, 9.428, 19.1], [5.967, 1.279, 23.58], [2.476, 9.385, 18.267], [7.73, 1.312, 21.637], [2.473, 5.157, 22.116], [9.493, 5.332, 20.025], [2.646, 5.434, 19.854], [0.496, 5.654, 18.044], [5.604, 4.23, 18.083], [5.661, 2.616, 19.465], [9.467, 5.154, 22.117], [7.708, 6.565, 21.637], [0.434, 6.867, 19.625], [3.885, 1.62, 19.374], [4.366, 8.609, 18.359], [5.965, 5.159, 22.12], [2.474, 3.721, 23.644], [7.812, 0.795, 17.921], [2.472, 8.971, 23.645], [9.794, 7.302, 15.785], [2.489, 10.623, 20.039], [9.488, 2.668, 19.48], [7.726, 9.29, 21.834], [2.256, 2.688, 19.695], [5.967, 6.527, 23.598], [9.322, 10.621, 20.015], [4.21, 1.31, 21.632], [0.746, 2.954, 17.713], [5.973, 10.4, 22.116], [5.964, 3.719, 23.644], [2.168, 7.866, 19.533], [4.223, 9.286, 21.826], [7.961, 8.831, 17.044], [4.217, 2.57, 23.213], [2.209, 4.345, 18.167], [4.219, 4.033, 21.818], [6.364, 10.6, 19.976], [7.721, 7.818, 23.221], [0.725, 9.29, 21.824], [0.726, 6.566, 21.632], [7.714, 4.039, 21.825], [0.593, 1.445, 19.443], [0.725, 7.823, 23.215], [2.474, 10.407, 22.118], [4.226, 6.562, 21.635], [7.683, 6.264, 19.531], [7.474, 2.034, 15.157], [1.461, 5.975, 13.867], [7.717, 2.573, 23.215], [9.477, 8.969, 23.647], [5.832, 5.409, 19.968], [8.849, 3.978, 16.159], [6.207, 5.991, 13.724], [0.395, 4.862, 11.484], [3.317, 4.264, 14.601], [1.897, 1.115, 15.935], [10.044, 0.706, 15.694], [7.574, 3.949, 18.667], [7.608, 2.15, 12.568], [3.847, 7.798, 13.015], [0.78, 2.842, 12.103], [4.845, 8.046, 16.125], [2.38, 8.441, 16.484], [1.17, 6.791, 15.739], [6.524, 7.877, 19.459], [7.372, 4.226, 13.842], [6.121, 4.096, 16.154], [3.518, 11.093, 17.687], [4.278, 6.593, 14.64], [5.974, 10.254, 15.63], [7.003, 7.067, 15.374], [1.638, 2.91, 14.902]]}, "run_times": ["melt and quench of 2 cells with the learned potential PET-MAD, 64 runs (164 atoms): 2,047 to 6,307 s each on 4 vCPUs (AMD EPYC, Intel Xeon).", "r²SCAN relaxation, 128 runs (164 atoms): 174 to 1,179 s each on 16 vCPUs (AMD EPYC, Intel Xeon).", "HSE06 single point, 4 runs (164 atoms): 700 to 747 s each on 16 vCPUs (AMD EPYC)."]}